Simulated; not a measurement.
{"formula": "ScAl", "space_group": "Pm-3m", "property": "relaxed structure and ground state", "method": {"name": "PBE0", "program": "dft", "in_general": "The crystal is relaxed with density functional theory in a plane-wave PAW code, using PBE0, a hybrid functional with a quarter of exact exchange, with spin. DFT starts from a learned potential's guess (PET-MAD or PET-OMat) where that lies near the starting structure, and from the starting structure too where the guess goes far. A few collinear magnetic orders are tried wherever a moment survives, and the relaxation keeps the starting symmetry unless such an order lowers it. All this is at 0 K, for perfectly ordered crystals, without zero-point energy, spin–orbit coupling, a Hubbard U or long-range dispersion forces. Here r²SCAN relaxes each crystal first and searches its magnetic orders. PBE0 then relaxes it again on a coarser k-mesh, and its energy is corrected to the usual mesh by the change that r²SCAN shows between the two. In HSE06, where we tested it, that leaves an error of about 2 meV per atom in an insulator, and up to 20 in a metal. Where both functionals give a crystal no moments and a gap of over 0.15 eV, and r²SCAN shows that the coarser mesh displaces its structure, that is corrected in the same way."}, "notes": ["PBE0 began from r²SCAN's result, and ran on a coarser k-mesh. Its energy is corrected to the usual mesh by the change that r²SCAN shows between the two, which in a metal leaves it uncertain by 5 to 20 meV per atom."], "values": {"volume_Å3_per_atom": 18.97, "density_g_per_cm3": 3.15, "formation_energy_eV_per_atom": -0.487, "band_gap_eV": 0.0, "magnetic_order": "none"}, "structure": {"cell": {"a": 3.36}, "sites": [["Sc", "1a", 0, 0, 0], ["Al", "1b", 0.5, 0.5, 0.5]], "relaxed_in": "PBE0", "starting_structure": "a calculated one from the Materials Project", "before_relaxation": {"space_group": "Pm-3m", "cell": {"a": 3.37}, "sites": [["Sc", "1a", 0, 0, 0], ["Al", "1b", 0.5, 0.5, 0.5]]}}, "notes_on_the_results": {"notes": ["Relaxed ScAl: space group Pm-3m, 2 atoms in the primitive cell, 18.97 Å³ per atom, 3.15 g/cm³", "Neighbours: Sc has 8 Al at 2.91 Å and 6 Sc at 3.36 Å. Al has 8 Sc at 2.91 Å [cube]. The shortest Al–Al distance is 3.36 Å.", "Formation energy: −0.487 eV per atom, from hcp Sc (space group P6_3/mmc, ferromagnetic in the lowest state that our search found in PBE0, unlike the real metal) and fcc Al (space group Fm-3m).", "Magnetism: no moments. No lower state with moments came from a search in r²SCAN.", "r²SCAN had relaxed the crystal to 19.14 Å³ per atom.", "Band gap (PBE0): none, so it is a metal."]}, "run_times": {"this_calculation": ["r²SCAN single point, 12 runs: from 2 s (2 atoms, 256 k-points, spin-polarised) to 6 s (4 atoms, 686 k-points, spin-polarised, light settings) on 4 vCPUs, summing to 53 s.", "r²SCAN relaxation, 3 runs (2 atoms, 4 steps): from 5 s to 9 s (both of those: 2,916 k-points, spin-polarised) on 4 vCPUs (Intel Xeon 6975P-C), summing to 21 s.", "PBE0 relaxation (2 atoms, 1,024 k-points, 4 steps): 68 s on 16 vCPUs (Intel Xeon).", "Together these used 23 vCPU-minutes."]}}